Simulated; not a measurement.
{"title": "Selective deposition: a molecule's loss from a full layer of iPrOH [isopropanol] on amorphous Al₂O₃ with 7.2 OH per nm², by H₂ [hydrogen]", "notation": "A star marks what is bound to the surface. Where an atom or a bond is called the face's, it may be the layer's.", "scope": "Only a few sorts of loss were searched, and “the by-product” is whatever leaves the layer. No other isomer of what leaves was searched.", "series": [{"series": "Selective deposition: a molecule's loss from a layer of iPrOH [isopropanol] on each surface, by H₂ [hydrogen]", "what_changes": "the surface"}, {"series": "Selective deposition: a molecule's loss from a layer of each inhibitor on amorphous Al₂O₃ with 7.2 OH per nm², by H₂ [hydrogen]", "what_changes": "the inhibitor"}, {"series": "Selective deposition: a molecule's loss from a layer of iPrOH [isopropanol] on amorphous Al₂O₃ with 7.2 OH per nm², by each co-reactant", "what_changes": "the co-reactant"}], "method": {"slab": "The slab was cut from a glass that the learned potential PET-MAD-S 1.6 quenched from the melt, and that r²SCAN+rVV10 relaxed to zero stress. Its lower part is held, and carries three split water molecules. That potential placed the water, and annealed the slab, and r²SCAN+rVV10 then chose among several forms. It carries a layer of C₃H₇O from iPrOH, held by O–Al bonds, in place of some of the face's OH (iPrOH + OH* → C₃H₇O* + H₂O), with 4 in the cell, or 3.6 per nm². Learned potentials proposed that packing, and it's full by our own criterion. For each sort of loss up to three molecules were tried, from the half that the potential finds better held (or the nearest pairs, for a disulfide), and the easiest is given. A weaker one may go sooner, and the last ones later. For this record DFT relaxed all but the 52 held atoms of the slab's 147 (Al₃₆C₁₂H₃₈O₆₁), in a periodic cell of 10.36 by 10.70 Å at 90° (1.11 nm²) that is 30 Å high.", "dft": "Plane-wave PAW DFT, with a cutoff of 540 eV (around which the plane waves fade out), the Γ point alone, Gaussian smearing of 0.01 eV and a dipole correction. Each gas is one molecule in a box, at the same cutoff. Structures were converged on r²SCAN+rVV10's own forces, to 0.03 eV/Å unless a doubt says otherwise, by our optimiser, in which a learned potential only chooses the next point. Each energy is then a single point with a search for lower electronic states, magnetic ones included. The values in HSE06-D3(BJ), optB88-vdW, rev-vdW-DF2 and ωB97M-V are such single points on r²SCAN+rVV10's structures, and not those methods' own minima or saddles.", "search_for_poses": "The bound state is the lowest unreacted one that the searches for reactions met, so only places near the reacting sites were tried.", "search_for_reactions": "The sorts of reaction were chosen by rule, from the molecule's groups and the face's sites. Each was searched with the potential PET-MAD (PET-MAD-S 1.6, learned from r²SCAN without spin), with D3(BJ) added, from many docked starts at a few sites of each kind, by climbing from half-made bonds and by driving them. DFT followed the likeliest paths of the likeliest sorts, going by their tops and by how firmly their products are held. A product is its own path's, and a lower one may lie at another site. A saddle has a negative curvature in DFT, and was followed down on both sides. No barrier was searched for between the gas, the bound state and a path's own start. A lower path, or another reaction altogether, may exist.", "warnings": "The optimiser's points go through the program's interface for dynamics, which can warn of a trajectory's energy whenever the search jumps to an unrelated structure. A real change of electronic state at a given structure shows against its single point, and is then listed as a doubt.", "states": "All of these are r²SCAN+rVV10's, unless a key names another method. An atom's number is its place in the cell, and a bonded neighbour is any atom within about 1.3 times the sum of the covalent radii, which at a saddle can be a mere contact. Energies count from the surface before the step, with any arriving gas far away. An imaginary wavenumber is from DFT's curvature along a direction that the optimiser's model gave, so its size is a lower limit. A slab's gap and edges are those of the whole thin slab at its k-points, surface states and underside included, so they aren't the material's own. Where a molecule has no bound empty level, its LUMO is a state of its box. The dipole is the whole cell's, and is positive where its positive end is on top. Lists of vibrations hold the other atoms still, and so can give a smaller imaginary one. Positions are those of the molecule and the atoms that hold it, with the vacuum along +z."}, "known_errors": ["This method's transition states missed our check against measurements: r²SCAN+rVV10 put 18 of 19, mostly of small molecules on silicon and metals, lower against the gas than experiments do, and was off by 0.38 eV on average (76% of their mean size, or 3.7 decades in a rate at 250 °C), and rev-vdW-DF2 by 0.30 eV (59%). A second check judged r²SCAN+rVV10's mean errors by pass marks that we fixed beforehand. Its measurements are mostly of small molecules, and its desorptions mostly of weakly bound ones, near 200 K. The 55 free-energy barriers to desorption from metals were 22% off, mostly too high, which passes, but is no better than guessing one value for all (rev-vdW-DF2 was 30% off, mostly too low, and misses). Without Au and Ag r²SCAN+rVV10's error is 32%, which would miss. The 31 on bare oxides and graphite were 18% off, which passes (rev-vdW-DF2 was 29% off, and misses). The 20 prefactors of desorption were 1.5 decades off, mostly too high, which only just passes, but is no better than guessing one value for all. The 16 free-energy barriers to a first reaction on metals were 26% off, mostly too low, which misses (rev-vdW-DF2 was 26% off, mostly too low, and misses). The 14 free-energy barriers to a layer's decomposition on metals were 51% off, mostly too high, which misses, and is no better than guessing one value for all (rev-vdW-DF2 was 50% off, and misses). The worst was four times too high, in a perfect layer that left its fragments no free site, and 3 more layers gave no value. The 10 chances that a precursor reacts at a collision were 4.2 decades off, too high in 8, which misses, and is no better than guessing one value for all (rev-vdW-DF2 was 4.0 decades off, too high in 8, and misses). About half of those references are our estimates from the dose that saturates a face, whereas the calculation is for its best site. The 12 chances that H₂ or CH₄ reacts at a collision with a metal were 1.6 decades off, too high in 12, which passes (rev-vdW-DF2 was 1.0 decades off, too high in 10, and passes). The 43 full layers' densities were 27% off, which misses. On metals the outcome was right for 42 of 43 molecules that react on heating, and 18 of 27 that leave whole, which misses. Another 5 of its slowest cases hadn't ended. No rate was checked for a precursor of Mo, Ru or Hf, on a native oxide, or for any precursor on a layer.", "Outside the rates, energies are electronic ones, extrapolated to no smearing, with no zero-point, thermal or entropy terms and no spin–orbit coupling. They hold for this slab and coverage, and the slab's size wasn't varied for this case.", "The layer is one small, perfect patch, and its neighbours' rearranging adds noise to every energy. A molecule beside a gap, a step or an earlier loss may go much sooner. One that has made further bonds to the face or to its neighbours, which this layer leaves out, may go much later.", "These are calculated steps on ideal slabs, and no forecast of whether or where a film grows, even where the methods agree. A rule that we built on such steps called 22 of 50 published cases of selective deposition rightly (44%), where always saying “no selectivity” gets 25.", "The Al₂O₃ slab isn't in its lowest form. The values here count from the slab as it was prepared, unless they say otherwise."], "doubts": ["This is one patch of 1.1 nm² of one glass, whose sites differ from each other and from other patches'."], "binding": {"value": {"quantity": "adsorption energy, which is negative where it binds. With its sign turned it's the barrier to desorption, if none lies in the way of adsorption", "eV": {"r²SCAN+rVV10": -0.12, "HSE06-D3(BJ)": -0.11, "optB88-vdW": -0.13, "rev-vdW-DF2": -0.09, "ωB97M-V": -0.16}, "agreement": "The slab's 5 methods with dispersion agree on the sign, and span 0.07 eV, or 58% of r²SCAN+rVV10's value."}, "held_by": "no bond or hydrogen bond, going by distances", "shortest_distances_Å": {"its H to the face's Al": 2.85}, "states": {"the surface alone": {"bonded_neighbours_Å": {"Al63": "O66 1.78, O48 1.82, O79 1.82, O77 1.86, O52 1.97"}, "bader_charges_e": {"Al63": 2.6}, "gap_eV": {"r²SCAN+rVV10": 3.93, "HSE06-D3(BJ)": 4.95}, "band_edges_from_the_vacuum_eV": {"r²SCAN+rVV10": {"highest_filled": -5.92, "lowest_empty": -1.99}, "HSE06-D3(BJ)": {"highest_filled": -6.71, "lowest_empty": -1.76}}, "dipole_e_Å": -0.17}, "the free molecule": {"bonded_neighbours_Å": {"H148": "H149 0.74", "H149": "H148 0.74"}, "bader_charges_e": {"H148": 0.0, "H149": 0.0}, "homo_lumo_gap_eV": {"r²SCAN+rVV10": 10.91, "HSE06-D3(BJ)": 11.49}}, "the bound molecule": {"bonded_neighbours_Å": {"Al63": "O66 1.78, O79 1.82, O48 1.82, O77 1.86, O52 1.97", "H148": "H149 0.75", "H149": "H148 0.75"}, "bader_charges_e": {"Al63": 2.6, "H148": -0.04, "H149": 0.03, "sum over the atoms from the gas": -0.01}, "gap_eV": {"r²SCAN+rVV10": 3.97, "HSE06-D3(BJ)": 4.98}, "dipole_e_Å": -0.16}}, "vibrations": {"method": "r²SCAN+rVV10, harmonic, with imaginary wavenumbers written as negative", "moving_atoms": "H2", "zero_point_energy_less_the_reactants_eV": 0.09, "wavenumbers_per_cm": [4314, 471, 343, 299, 260, 232]}, "positions_Å": "O48 -0.69 12.02 12.22; O52 2.24 12.12 13.32; Al63 0.32 11.90 13.73; O66 0.87 10.22 13.55; O77 -1.05 11.64 14.96; O79 0.23 13.62 14.34; H148 1.91 11.28 16.01; H149 1.46 11.73 16.41"}, "reactions": [{"sort": "the group's replacement by the co-reactant", "equation": "C₃H₇O* + H₂ → iPrOH + H*", "reacting_bonds": {"where_the_path's_search_began": "at an Al atom bonded to four O, for the second molecule that was tried", "bonds_to_form": ["H149–O107", "H148–Al84"], "bonds_to_break": ["H148–H149"], "bonds_free_to_break_or_stay": ["O107–Al75", "O107–Al84"]}, "outcome": "One saddle was found on the path.", "values": [{"quantity": "barrier, from the bound molecule to the highest saddle", "eV": {"r²SCAN+rVV10": 1.63, "HSE06-D3(BJ)": 1.58, "optB88-vdW": 1.68, "rev-vdW-DF2": 1.6, "ωB97M-V": 1.84}, "agreement": "The slab's 5 methods with dispersion span 0.26 eV, or 16% of r²SCAN+rVV10's value."}, {"quantity": "energy of the highest saddle, from the reactants apart", "eV": {"r²SCAN+rVV10": 1.51, "HSE06-D3(BJ)": 1.47, "optB88-vdW": 1.55, "rev-vdW-DF2": 1.52, "ωB97M-V": 1.68}, "agreement": "The slab's 5 methods with dispersion agree on the sign, and span 0.21 eV, or 14% of r²SCAN+rVV10's value."}, {"quantity": "reaction energy with all the products on the surface, from the reactants apart", "eV": {"r²SCAN+rVV10": 1.44, "HSE06-D3(BJ)": 1.37, "optB88-vdW": 1.47, "rev-vdW-DF2": 1.43, "ωB97M-V": 1.53}, "agreement": "The slab's 5 methods with dispersion agree on the sign, and span 0.16 eV, or 11% of r²SCAN+rVV10's value."}, {"quantity": "reaction energy with the by-product in the gas, from the reactants apart", "eV": {"r²SCAN+rVV10": 2.4, "HSE06-D3(BJ)": 2.3, "optB88-vdW": 2.52, "rev-vdW-DF2": 2.27, "ωB97M-V": 2.47}, "agreement": "The slab's 5 methods with dispersion agree on the sign, and span 0.25 eV, or 10% of r²SCAN+rVV10's value."}, {"quantity": "desorption energy of the by-product, which includes the surface's relaxation afterwards, with no barrier searched for", "eV": {"r²SCAN+rVV10": 0.96, "HSE06-D3(BJ)": 0.93, "optB88-vdW": 1.05, "rev-vdW-DF2": 0.84, "ωB97M-V": 0.93}, "agreement": "The slab's 5 methods with dispersion agree on the sign, and span 0.21 eV, or 22% of r²SCAN+rVV10's value."}], "states": [{"state": "the path's start", "is": "a minimum", "energy_eV": 0.0, "lengths_Å": {"H149–O107": 4.16, "H148–Al84": 3.79, "H148–H149": 0.75, "O107–Al75": 1.89, "O107–Al84": 1.84}}, {"state": "the saddle", "is": "a saddle", "energy_eV": 1.51, "lengths_Å": {"H149–O107": 1.3, "H148–Al84": 1.76, "H148–H149": 0.91, "O107–Al75": 1.81, "O107–Al84": 3.17}, "angles_deg": {"H148–H149–O107": 178, "Al75–O107–H149": 104, "Al84–O107–H149": 32, "H149–H148–Al84": 105, "O107–Al84–H148": 42}, "imaginary_wavenumber_per_cm": 321, "bonded_neighbours_Å": {"Al75": "O118 1.71, O90 1.78, O107 1.81, O77 1.87, O79 2.32", "Al84": "H148 1.76, O140 1.77, O77 1.78, O87 1.85, O70 2.06", "O107": "C105 1.44, Al75 1.81", "H148": "H149 0.91, Al84 1.76", "H149": "H148 0.91"}, "bader_charges_e": {"Al75": 2.59, "Al84": 2.56, "O107": -1.31, "H148": -0.5, "H149": 0.4}, "gap_eV": {"r²SCAN+rVV10": 3.77, "HSE06-D3(BJ)": 4.77}, "dipole_e_Å": -0.21, "other_bonds_since_the_reactants": "O70–Al84 formed"}, {"state": "the path's end", "is": "a minimum", "energy_eV": 1.44, "lengths_Å": {"H149–O107": 1.04, "H148–Al84": 1.64, "H148–H149": 1.2, "O107–Al75": 1.9, "O107–Al84": 3.12}, "bonded_neighbours_Å": {"Al75": "O118 1.71, O90 1.77, O77 1.85, O107 1.90, O79 2.15", "Al84": "H148 1.64, O140 1.77, O77 1.80, O87 1.82", "O107": "H149 1.04, C105 1.46, Al75 1.90", "H148": "Al84 1.64", "H149": "O107 1.04"}, "bader_charges_e": {"Al75": 2.59, "Al84": 2.54, "O107": -1.28, "H148": -0.69, "H149": 0.56}, "gap_eV": {"r²SCAN+rVV10": 3.94, "HSE06-D3(BJ)": 4.96}, "dipole_e_Å": -0.08}, {"state": "the surface after the step", "is": "a minimum", "lengths_Å": {"H148–Al84": 1.71}, "bonded_neighbours_Å": {"Al75": "O118 1.71, O90 1.78, O77 1.83, O79 2.08, H148 1.95", "Al84": "H148 1.71, O140 1.73, O77 1.76, O87 1.80", "H148": "Al84 1.71, Al75 1.95"}, "bader_charges_e": {"Al75": 2.56, "Al84": 2.54, "H148": -0.8}, "gap_eV": {"r²SCAN+rVV10": 3.91, "HSE06-D3(BJ)": 4.92}, "band_edges_from_the_vacuum_eV": {"r²SCAN+rVV10": {"highest_filled": -6.12, "lowest_empty": -2.21}, "HSE06-D3(BJ)": {"highest_filled": -6.91, "lowest_empty": -1.99}}, "dipole_e_Å": -0.31, "other_bonds_since_the_reactants": "Al75–H148 formed"}, {"state": "the leaving gas", "is": "a molecule of C₃H₈O", "lengths_Å": {"H149–O107": 0.96}, "bonded_neighbours_Å": {"O107": "H149 0.96, C105 1.43", "H149": "O107 0.96"}, "bader_charges_e": {"O107": -1.11, "H149": 0.55}, "homo_lumo_gap_eV": {"r²SCAN+rVV10": 6.31, "HSE06-D3(BJ)": 6.9}}], "vibrations_at_its_top": {"method": "r²SCAN+rVV10, harmonic, with imaginary wavenumbers written as negative", "moving_atoms": "C3H9AlO", "zero_point_energy_less_the_reactants_eV": 0.14, "wavenumbers_per_cm": [3103, 3102, 3094, 3084, 3020, 3007, 2979, 2302, 1618, 1517, 1486, 1483, 1468, 1394, 1384, 1369, 1354, 1217, 1187, 1161, 1137, 1111, 961, 938, 928, 838, 632, 585, 549, 510, 494, 446, 381, 329, 281, 256, 210, 192, 108, 73, 47, -186]}, "positions_Å": {"the saddle": "O70 8.85 -1.84 14.04; Al75 9.13 2.60 15.97; O77 9.26 1.00 15.02; O79 10.71 2.93 14.30; Al84 8.34 -0.45 15.48; O87 6.66 -0.78 14.76; O90 8.73 4.20 15.28; C104 5.91 2.14 18.54; C105 7.19 2.82 18.09; C106 7.01 4.33 18.05; O107 7.54 2.32 16.78; H108 5.12 2.32 17.80; H109 6.05 1.06 18.64; H110 5.58 2.53 19.50; H111 8.01 2.58 18.77; H112 7.91 4.83 17.70; H113 6.16 4.59 17.40; H114 6.80 4.71 19.06; O118 10.32 2.54 17.20; O140 9.09 -1.52 16.67; H148 7.35 0.12 16.82; H149 7.42 1.03 16.79", "the surface after the step": "Al75 9.21 2.49 15.81; O77 9.38 0.90 14.90; O79 10.65 2.90 14.37; Al84 8.09 -0.01 15.68; O87 6.68 -0.70 14.79; O90 8.64 4.11 15.35; O118 10.09 2.39 17.26; O140 8.53 -1.24 16.82; H148 7.63 1.49 16.36"}}], "rates": {"about": "Rates are by transition-state theory, from each named method's energies on r²SCAN+rVV10's structures, with a value for each temperature. The spread is the range of the methods' logarithms. rev-vdW-DF2 and optB88-vdW are close kin, so their agreement shows little. Gases are ideal, with their translation, rigid rotation, symmetry number and spin. Calculated vibrations are r²SCAN+rVV10's harmonic ones, of the whole molecule and of the surface's light atoms that it engages. A small imaginary one counts as real, and any under 50 cm⁻¹ is raised to that. Every site is taken to cover 0.2 nm², to match the calculated one, to ignore its neighbours and to trap each molecule that strikes it while it's empty. Desorption follows from that by detailed balance. “At once” marks a constant over kT/h, about 10¹³ s⁻¹, where this theory fails and no spread is given. A reaction's rate is how fast an unreacted site is converted for good, if that were its only reaction. A layer's group that leaves as a molecule counts as lost only once it's in the gas. The rate includes the wait for a molecule, so it can't exceed the collisions, and methods that all reach that limit may still differ on the barrier. Tunnelling, other conformers and a weakly bound molecule's free gliding are left out, so the spread isn't the whole error. These are single steps on an ideal face, and not rates of growth.", "celsius": [150, 250, 350, 450], "gas_pressure_Pa": 10, "log10_collisions_with_a_site_per_second": [5.3, 5.2, 5.2, 5.1], "the_whole_molecule": {"vibrations": "calculated", "entropy_of_adsorption_J_per_mol_K_at_250_C_and_1_bar": -97, "desorption": {"log10_rate_constant_per_second": {"r²SCAN+rVV10": ["at once", "at once", "at once", "at once"], "rev-vdW-DF2": ["at once", "at once", "at once", "at once"], "optB88-vdW": ["at once", "at once", "at once", "at once"], "HSE06-D3(BJ)": ["at once", "at once", "at once", "at once"], "ωB97M-V": ["at once", "at once", "at once", "at once"]}}, "log10_share_of_sites_taken_if_it_did_not_react": {"r²SCAN+rVV10": [-8.5, -8.7, -8.7, -8.7], "rev-vdW-DF2": [-8.9, -9.0, -9.0, -9.0], "optB88-vdW": [-8.4, -8.5, -8.6, -8.7], "HSE06-D3(BJ)": [-8.7, -8.8, -8.8, -8.8], "ωB97M-V": [-8.0, -8.2, -8.4, -8.5], "spread": [0.9, 0.8, 0.6, 0.5]}}, "reactions": [{"equation": "C₃H₇O* + H₂ → iPrOH + H*", "vibrations": "calculated", "over_its_transition_state_from_the_bound_molecule": {"log10_prefactor_per_second_at_250_C": 11.7, "arrhenius_activation_energy_eV_at_250_C": {"r²SCAN+rVV10": 1.62, "rev-vdW-DF2": 1.59, "optB88-vdW": 1.67, "HSE06-D3(BJ)": 1.57, "ωB97M-V": 1.83}, "log10_rate_constant_per_second": {"r²SCAN+rVV10": [-7.6, -3.9, -1.4, 0.4], "rev-vdW-DF2": [-7.3, -3.6, -1.2, 0.6], "optB88-vdW": [-8.2, -4.4, -1.8, 0.1], "HSE06-D3(BJ)": [-7.0, -3.4, -1.0, 0.7], "ωB97M-V": [-10.1, -5.9, -3.1, -1.0], "spread": [3.1, 2.5, 2.1, 1.7]}}, "log10_reverse_rate_constant_per_second": {"r²SCAN+rVV10": ["at once", 13.0, 13.0, 13.1], "rev-vdW-DF2": [12.8, 12.9, 12.9, 12.9], "optB88-vdW": ["at once", 13.0, 13.0, 13.0], "HSE06-D3(BJ)": [12.6, 12.7, 12.7, 12.8], "ωB97M-V": [12.2, 12.3, 12.5, 12.6], "spread": [null, 0.7, 0.5, 0.5]}, "desorption_of_its_by_product": {"log10_prefactor_per_second_at_250_C": 18.1, "arrhenius_activation_energy_eV_at_250_C": {"r²SCAN+rVV10": 0.87, "rev-vdW-DF2": 0.74, "optB88-vdW": 0.95, "HSE06-D3(BJ)": 0.83, "ωB97M-V": 0.83}, "log10_rate_constant_per_second": {"r²SCAN+rVV10": [7.8, 9.8, 11.1, 12.1], "rev-vdW-DF2": [9.2, 10.9, 12.1, 12.9], "optB88-vdW": [6.8, 9.0, 10.4, 11.5], "HSE06-D3(BJ)": [8.2, 10.1, 11.4, 12.3], "ωB97M-V": [8.2, 10.1, 11.4, 12.3], "spread": [2.4, 1.9, 1.7, 1.4]}}, "log10_chance_that_a_colliding_molecule_reacts_before_it_leaves": {"r²SCAN+rVV10": [-26.6, -21.0, -17.2, -14.5], "rev-vdW-DF2": [-25.0, -19.7, -16.2, -13.9], "optB88-vdW": [-28.0, -22.1, -18.2, -15.3], "HSE06-D3(BJ)": [-25.3, -19.9, -16.4, -13.9], "ωB97M-V": [-27.3, -21.6, -17.7, -15.1], "spread": [3.0, 2.4, 2.0, 1.4]}, "log10_rate_per_site_per_second": {"r²SCAN+rVV10": [-21.4, -15.8, -12.1, -9.4], "rev-vdW-DF2": [-19.8, -14.5, -11.0, -8.7], "optB88-vdW": [-22.7, -16.9, -13.0, -10.2], "HSE06-D3(BJ)": [-20.1, -14.7, -11.2, -8.7], "ωB97M-V": [-22.1, -16.4, -12.6, -10.0], "spread": [2.9, 2.4, 2.0, 1.5]}}]}, "run_times": ["r²SCAN+rVV10 relaxation, with the learned potential PET-MAD choosing the steps, 5 runs (137 to 149 atoms): 57 to 187 s each on 16 vCPUs (AMD EPYC, Intel Xeon).", "r²SCAN+rVV10 single point, with a search for lower electronic states, 8 runs (137 to 149 atoms): 47 to 111 s each on 16 vCPUs (AMD EPYC, Intel Xeon).", "r²SCAN+rVV10 relaxation of a molecule in the DFT code, with the learned potential PET-MAD choosing the steps, 2 runs (2 to 12 atoms): 13 to 60 s each on 8 vCPUs (AMD EPYC, Intel Xeon).", "r²SCAN+rVV10 single point of a molecule in the DFT code, with a search for lower electronic states, 2 runs (2 to 12 atoms): 18 to 65 s each on 8 vCPUs (AMD EPYC, Intel Xeon).", "search for the step's paths with the learned potential PET-MAD and D3(BJ) (149 atoms): 5,370 s on 32 vCPUs (AMD EPYC).", "r²SCAN+rVV10 search for saddles and their ends in the DFT code, with the learned potential PET-MAD choosing the steps (149 atoms): 992 s on 16 vCPUs (Intel Xeon).", "anneals by molecular dynamics, and relaxations with a learned potential, and not DFT (137 atoms): 30 s on one shared H100.", "rev-vdW-DF2 single point of a molecule in the DFT code, with a search for lower electronic states, 2 runs (2 to 12 atoms): 10 to 36 s each on 8 vCPUs (AMD EPYC, Intel Xeon).", "optB88-vdW single point of a molecule in the DFT code, with a search for lower electronic states, 2 runs (2 to 12 atoms): 10 to 40 s each on 8 vCPUs (AMD EPYC, Intel Xeon).", "HSE06-D3(BJ) single point of a molecule in the DFT code, with a search for lower electronic states, 2 runs (2 to 12 atoms): 9 to 53 s each on 8 vCPUs (AMD EPYC, Intel Xeon).", "ωB97M-V single point of a molecule in the DFT code, with a search for lower electronic states, 2 runs (2 to 12 atoms): 25 to 166 s each on 8 vCPUs (AMD EPYC, Intel Xeon).", "rev-vdW-DF2 single point, with a search for lower electronic states (147 atoms): 56 s on 16 vCPUs (Intel Xeon).", "optB88-vdW single point, with a search for lower electronic states (147 atoms): 46 s on 16 vCPUs (AMD EPYC).", "HSE06-D3(BJ) single point, with a search for lower electronic states (147 atoms): 171 s on 16 vCPUs (AMD EPYC).", "ωB97M-V single point, with a search for lower electronic states (147 atoms): 527 s on 16 vCPUs (AMD EPYC).", "rev-vdW-DF2 single points on 4 structures in the DFT code, with a search for lower electronic states (149 atoms): 214 s on 16 vCPUs (AMD EPYC).", "optB88-vdW single points on 4 structures in the DFT code, with a search for lower electronic states (149 atoms): 219 s on 16 vCPUs (AMD EPYC).", "HSE06-D3(BJ) single points on 4 structures in the DFT code, with a search for lower electronic states (149 atoms): 2,190 s on 16 vCPUs (Intel Xeon).", "ωB97M-V single points on 4 structures in the DFT code, with a search for lower electronic states (149 atoms): 2,434 s on 16 vCPUs (AMD EPYC).", "r²SCAN+rVV10 force constants by finite differences in the DFT code, 6 runs (137 to 149 atoms): 165 to 1,278 s each on 16 vCPUs (AMD EPYC, Intel Xeon).", "r²SCAN+rVV10 force constants by finite differences in the DFT code, 2 runs (2 to 12 atoms): 25 to 384 s each on 8 vCPUs (AMD EPYC)."]}